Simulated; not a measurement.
{"formula": "BaMnO3", "space_group": "P6_3/mmc", "property": "the phonon spectrum, its stability, and the vibrational entropy and zero-point energy", "method": {"name": "harmonic phonons, starting from the crystal as relaxed in r²SCAN+U (U = 1.7 eV on Mn)", "program": "dft", "settings": {"functional": "PBEsol"}, "run_in": "PBEsol", "as_run": ["The crystal was first relaxed again in that method, from 13.69 to 13.07 Å³ per atom. Its largest moment there is 2.10 μB, where r²SCAN+U gave 2.54.", "The LO–TO splitting is from Born charges and ε∞ found by perturbation theory with PBEsol."], "by_quantity": ["highest phonon at Γ without LO–TO splitting: PBEsol, harmonic, on the crystal relaxed again in that"], "in_general": "Force constants come from frozen waves, after relaxing the crystal again if the functional is another, and the LO–TO splitting from Born charges. Anharmonicity is left out, so a structure that heat keeps stable can have imaginary modes. Soft modes depend strongly on the cell, and therefore on the functional. Nine in ten simple crystals' entropies lie within 6% of measured ones (76 tests; CRC Handbook; Robie and Hemingway, 1995). The DFT code gives the forces and Born charges. Our own scripts find the force constants and frequencies at the calculated wavevectors. phonopy interpolates between them, and the scripts sum over its modes."}, "caution": "Some of these results are doubtful; see the notes after them.", "structure": {"cell": {"a": 5.715, "c": 4.842}, "sites": [["Ba", "2c", "1/3", "2/3", 0.25], ["Mn", "2a", 0, 0, 0], ["O", "6h", 0.8517, 0.7034, 0.25]], "relaxed_in": "r²SCAN+U (U = 1.7 eV on Mn)", "starting_structure": "a calculated one from the Materials Project"}, "values": {"has_no_imaginary_phonon_by_PBEsol": false, "lowest_optical_phonon_at_Γ_(negative_if_imaginary)_by_PBEsol_in_cm⁻¹": 30, "highest_phonon_at_Γ_without_the_LO_shift_by_PBEsol_in_cm⁻¹": 666, "lowest_phonon_among_the_waves_that_double_the_cell_(negative_if_imaginary)_by_PBEsol_in_cm⁻¹": -21, "most_imaginary_phonon_(negative_or_0_if_there_is_none)_by_PBEsol_in_cm⁻¹": -21, "top_of_the_phonon_spectrum_by_PBEsol_in_cm⁻¹": 681, "mean_phonon_frequency_by_PBEsol_in_cm⁻¹": null, "ratio_of_the_lowest_phonon_gap's_upper_edge_to_its_lower_(1_if_there_is_no_gap)_by_PBEsol": null, "zero-point_energy_by_PBEsol_in_meV_per_atom": null, "vibrational_entropy_at_298_K_by_PBEsol_in_J/(K·mol_of_atoms)": null, "harmonic_heat_capacity_at_298_K_by_PBEsol_in_J/(K·mol_of_atoms)": null}, "notes_on_the_results": {"notes": ["Harmonic phonons with PBEsol, by frozen waves at 6 distinct wavevectors, interpolated by phonopy from a superlattice that is at least 9 Å across. The crystal was first relaxed again in that method, from 13.69 to 13.07 Å³ per atom. Its largest moment there is 2.10 μB, where r²SCAN+U gave 2.54. With its moments it has less symmetry than is printed, which can split modes. The LO–TO splitting is from Born charges and ε∞ found by perturbation theory with PBEsol.", "Structure in PBEsol: {\"group\": \"P6_3/mmc\", \"cell\": {\"a\": 5.645, \"c\": 4.737}, \"sites\": [[\"Ba\", \"2c\", \"1/3\", \"2/3\", 0.25], [\"Mn\", \"2a\", 0, 0, 0], [\"O\", \"6h\", 0.8497, 0.6994, 0.25]]} Neighbours: Ba has 12 O (6 at 2.83 and 6 at 2.97 Å) [BaO₁₂ anticuboctahedron]. Mn has 6 O at 1.89 Å and 2 Mn at 2.37 Å [MnO₆ octahedron, angles 85 to 95°]. O has 2 Mn at 1.89 Å (78° apart) and 4 Ba (2 at 2.83 and 2 at 2.97 Å). The shortest Ba–Mn distance is 3.47 Å.", "Stability: there are imaginary modes at 2 of the 6 wavevectors that were calculated. The lowest mode is 21i cm⁻¹ at M. It has 51% of its kinetic energy on Mn and 49% on O, and moves the atoms mostly along c. So the crystal would distort at 0 K, unless zero-point motion prevents it. Heat can make such a structure stable, which harmonic phonons can't show.", "At Γ the optical modes are at 30, 70, 113, 113, 134, 134, 141, 243, 244, 254, 321, 333, 334, 378, 379, 382, 398, 399, 418, 418, 530, 530, 547, 605, 605, 639 and 666 cm⁻¹. That is without the field of a longitudinal wave, with which the highest is 678 cm⁻¹. The whole spectrum's top is 681 cm⁻¹.", "On the zone's boundary, where a wave doubles the cell, the lowest mode at each point is 21i cm⁻¹ at M, 52 cm⁻¹ at L and 66 cm⁻¹ at A.", "The following don't count as values, since they need every mode to be real. With every imaginary mode, which is 0.2% of all, taken as a real one of the same size, the sums over the zone give a mean frequency of 331 cm⁻¹, a zero-point energy of 61.5 meV per atom, and at 298 K an entropy of 22.6 and a heat capacity of 19.6 J/(K·mol of atoms). The lowest gap in the spectrum runs from 324 to 333 cm⁻¹.", "Dispersion: every mode's frequency in cm⁻¹ along three lines from Γ, in the reciprocal axes of the conventional cell, up to the wave that doubles the primitive cell. A point with * is interpolated. At ζ = 0 the modes have the field of a long wave along that line. On a superlattice under 10 Å across, a low mode with * can be off by half or more, as one was in HfVGe. A mode with * that lies below the lowest calculated one may be the interpolation's own error. The moments make some equivalent directions unlike. Each line is only one of those, and its indices don't say how it lies beside the spins' layers.", "Along (ζ, 0, 0), ζ = 0: 0 (×3), 30, 70, 113, 113, 134, 141, 210, 243, 244, 254, 321, 333, 334, 379, 382, 384, 398, 399, 418, 418, 530, 530, 547, 605, 639, 666, 678; ζ = 1/4*: 8i, 33, 48, 64, 86, 102, 109, 137, 163, 196, 244, 244, 269, 318, 335, 351, 376, 381, 389, 400, 401, 418, 418, 528, 543, 547, 605, 624, 663, 679; ζ = 1/2: 21i, 44, 54, 81, 82, 92, 141, 149, 167, 180, 244, 245, 283, 314, 337, 371, 372, 380, 393, 402, 404, 417, 418, 526, 546, 564, 600, 606, 660, 679.", "Along (ζ, ζ, 0), ζ = 0: as above; ζ = 1/3*: 23i, 49, 49, 68, 103, 106, 147, 150, 151, 183, 243, 244, 288, 313, 353, 353, 380, 386, 386, 403, 403, 417, 417, 538, 539, 546, 597, 649, 650, 660; ζ = 1/2: 21i, 44, 54, 81, 82, 92, 141, 149, 167, 180, 244, 245, 283, 314, 337, 371, 372, 380, 393, 402, 404, 417, 418, 526, 546, 564, 600, 606, 660, 679.", "Along (0, 0, ζ), ζ = 0: 0 (×3), 70, 78, 113, 113, 134, 134, 141, 243, 244, 254, 321, 333, 334, 378, 379, 398, 399, 418, 418, 530, 530, 547, 579, 605, 605, 639, 666; ζ = 1/24*: 1i, 1i, 19, 70, 81, 113, 113, 134, 134, 142, 242, 243, 254, 321, 333, 334, 379, 379, 399, 400, 418, 419, 530, 530, 547, 580, 604, 605, 639, 666; ζ = 1/4*: 25, 25, 53, 70, 106, 106, 135, 135, 168, 181, 213, 214, 245, 324, 350, 351, 384, 384, 413, 414, 426, 426, 534, 534, 552, 586, 588 (×2), 637, 649; ζ = 1/2: 66 (×2), 79 (×2), 79 (×2), 155 (×2), 155 (×2), 213 (×2), 290 (×2), 383 (×2), 384 (×2), 427 (×2), 427 (×2), 554 (×2), 554 (×2), 574 (×2), 634 (×2)."], "on_the_method": {"caveats": ["Stability: there are imaginary modes at 2 of the 6 wavevectors that were calculated.", "The following don't count as values, since they need every mode to be real. With every imaginary mode, which is 0.2% of all, taken as a real one of the same size, the sums over the zone give a mean frequency of 331 cm⁻¹, a zero-point energy of 61.5 meV per atom, and at 298 K an entropy of 22.6 and a heat capacity of 19.6 J/(K·mol of atoms).", "Dispersion: every mode's frequency in cm⁻¹ along three lines from Γ, in the reciprocal axes of the conventional cell, up to the wave that doubles the primitive cell. A point with * is interpolated. At ζ = 0 the modes have the field of a long wave along that line. On a superlattice under 10 Å across, a low mode with * can be off by half or more, as one was in HfVGe. A mode with * that lies below the lowest calculated one may be the interpolation's own error."]}}, "run_times": {"this_calculation": ["PBEsol single point, 2 runs (20 atoms, spin-polarised): 19 s (36 k-points) and 24 s (128 k-points) on 4 vCPUs.", "PBEsol single point, 47 runs (spin-polarised): from 9 s (20 atoms, 128 k-points) to 67 s (40 atoms, 64 k-points) on 16 vCPUs, summing to 19 min.", "PBEsol relaxation, 2 runs (20 atoms, spin-polarised): 10 s (36 k-points, 7 steps) and 17 s (144 k-points, 2 steps) on 16 vCPUs.", "PBEsol single point with band energies, 2 runs (20 atoms, 144 k-points, spin-polarised): 12 s (bands at 28 k-points) and 33 s (bands at 72 k-points) on 16 vCPUs.", "PBEsol DFPT permittivity and Born charges with their ground state (20 atoms, 72 k-points, 192-point k-mesh for the field's response in a reduced basis, spin-polarised): 5.1 min on 16 vCPUs (AMD EPYC).", "phonopy, phonon spectrum and thermal properties from given force constants (10 atoms): 2 s on 4 vCPUs (Intel Xeon).", "phonopy, phonon dispersion from given force constants (10 atoms): 1 s on 4 vCPUs (Intel Xeon).", "Together these used 6.8 vCPU-hours."]}}